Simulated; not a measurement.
{"formula": "SrBi2O4", "space_group": "C2/m", "property": "a calculation that gave no result", "of": {"calculation": "a search for hops corrected by DFT", "settings": {"ion": "O", "by": "interstitial", "directions": 1}}, "method": {"name": "a search for hops corrected by DFT, for the crystal as relaxed in r²SCAN+rVV10", "program": "UPET 0.3.1, and the DFT code"}, "notes": ["The remaining notes are on the crystal's structure and ground state.", "Without spin–orbit coupling, a wide gap in r²SCAN+rVV10 of an oxide of Bi is typically within about 10% of the measured edge of absorption.", "With spin–orbit coupling a gap in r²SCAN+rVV10 is usually too narrow, so it needn't be nearer the real one than the gap without."], "structure": {"cell": {"a": 19.22, "b": 4.328, "c": 5.991, "beta": 93.55}, "sites": [["Sr", "4i", 0.2349, 0, 0.2605], ["Bi", "4i", 0.101, 0, 0.8121], ["Bi", "4i", 0.4248, 0, 0.7258], ["O", "4i", 0.0914, 0, 0.1713], ["O", "4i", 0.2056, 0, 0.8501], ["O", "4i", 0.3267, 0, 0.5764], ["O", "4i", 0.4057, 0, 0.0739]], "relaxed_in": "r²SCAN+rVV10", "starting_structure": "a calculated one from the Materials Project"}, "ground_state": {"method": "r²SCAN+rVV10", "program": "dft", "energy_above_hull_meV_per_atom": 0, "magnetic_order": "none"}, "notes_on_the_results": {"notes": ["No barrier is given for interstitial O, since DFT didn't settle the saddle in 10 steps from the learned potential's structure. The search ran in the learned potential PET-OMat, in a supercell of 84 atoms that repeats every 12.0 Å, with the crystal's lattice held. The interstitial is made by adding O²⁻, against a uniform background charge. As the potential relaxes it in this supercell, without DFT, the interstitial can rest in several forms. Form A is at (0.47, 0.50, 0.43), with 1 Bi at 2.03 Å, 2 more Bi at 2.79 Å and 4 O at 2.81 to 3.12 Å. Form B, which is 0.14 eV higher, is at (0.50, 0.00, 0.50), with 2 Bi at 2.15 Å and 8 O at 3.03 to 3.50 Å. Form C, which is 0.28 eV higher, is at (0.36, 0.00, 0.41), with 1 O at 1.51 Å. Form D, which is 0.42 eV higher, is at (0.33, 0.18, 0.47), with 1 O at 1.49 Å. In r²SCAN+rVV10, form A is the lowest, and form B is 0.39 eV higher. Energies are counted from the interstitial's lowest form, and the potential's values, in the same supercell, are in brackets. Those, and the lengths of the hops, come from structures that the potential relaxed and DFT didn't. The interstitial's hop calculated in r²SCAN+rVV10 is one from form A to form B, of 2.27 Å, with its saddle at 0.76 eV (0.51). DFT's steps broke off before they had settled the saddle at 0.76 eV, so that energy is only the last step's, and is no result. The potential's own energies, on structures that it relaxed and DFT didn't, give 0.51 eV in this supercell. Taken as they stand, DFT's give a path along b at 0.76 eV. That figure comes from a run that broke down, so it is no result. Within one search, any second potential only recalculates the energies, with no atom moved, and its figures aren't given here."]}, "run_times": {"this_calculation": ["The learned potential PET-MAD, relaxations and nudged elastic bands for an interstitial's hops (85 atoms, at least 14 paths, minima and saddles relaxed again with 253 atoms): 2.1 h on 16 vCPUs (AMD EPYC).", "The learned potential PET-OMat, relaxations and nudged elastic bands for an interstitial's hops (85 atoms, at least 9 paths, minima and saddles relaxed again with 253 atoms): 73 min on 16 vCPUs (Intel Xeon).", "The learned potential PET-OMat, finite-difference Hessian to precondition DFT's steps, 3 runs (85 atoms): 81 to 84 s each on 4 vCPUs (AMD EPYC), summing to 4.2 min.", "r²SCAN+rVV10 single point, 22 runs (85 atoms, 1 k-point, charged cell): 8 to 18 s each on 16 vCPUs (AMD EPYC), summing to 4.4 min.", "Together these used 54 vCPU-hours."]}}